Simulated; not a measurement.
{"formula": "La2FePtO6", "space_group": "P-1", "property": "magnetic ground state among collinear orders", "method": {"name": "r²SCAN+U (U = 2.5 eV on Fe)", "program": "dft", "known_error": "On oxides and halides with a U in our tests, it told rightly whether a magnet has a net moment or is an antiferromagnet in 158 of 184, missed measured ordered moments by 0.3 μB on average, and gave an order to 10 of 11 that really have none. Its competing phases and elements may have used any of our builds. Put on one zero, their energies agreed within 0.13 meV per atom in nine of ten, but about one magnetic run in fifty ended in another state."}, "notes": ["The moments are spins alone, and a site's is that within a sphere whose radius is about 0.4 of its atom's shortest bond.", "The values with spin–orbit coupling rest on a further run, with no atom moved and the spins started along c. All the others leave it out.", "In our tests on oxides, the gap in r²SCAN with a U missed measured ones by 0.5 eV on average, and was about as often too wide as too narrow."], "caution": "Some of these results are doubtful; see the notes after them.", "structure": {"cell": {"a": 5.555, "b": 5.676, "c": 5.589, "alpha": 119.85, "beta": 118, "gamma": 91.24}, "sites": [["La", "2i", 0.246, 0.7603, 0.4983], ["Fe", "1a", 0, 0, 0], ["Pt", "1e", 0.5, 0.5, 0], ["O", "2i", 0.1872, 0.2073, 0.8951], ["O", "2i", 0.2464, 0.3513, 0.5144], ["O", "2i", 0.3238, 0.815, 0.1184]], "relaxed_in": "r²SCAN+U (U = 2.5 eV on Fe)", "starting_structure": "a calculated one from the Alexandria database"}, "values": {"magnetic_order": "antiferromagnetic", "kind_of_order_is_decided_in_this_method": true, "net_moment_μB_per_formula_unit": 0.0, "site_moments_μB": {"Fe": [3.35, -3.35]}, "with_spin_orbit": {"sizes_of_spin_moments_μB": {"Fe": 3.35}}, "without_it_on_the_same_k_points": {"sizes_of_spin_moments_μB": {"Fe": 3.35}}, "list_of_orders": [{"order": "the ground state's order (spins opposed in none of the Fe–Fe pairs at 5.56 Å, none at 5.60 Å and all at 5.66 Å)", "energy_meV_per_magnetic_atom": -11.8}, {"order": "spins opposed in none of the Fe–Fe pairs at 5.56 Å, all at 5.60 Å and 1/3 at 5.66 Å", "energy_meV_per_magnetic_atom": -10.4}, {"order": "spins opposed in all of the Fe–Fe pairs at 5.56 Å, none at 5.60 Å and 1/3 at 5.66 Å", "energy_meV_per_magnetic_atom": -9.9}, {"order": "spins opposed in all of the Fe–Fe pairs at 5.56 Å, all at 5.60 Å and 1/3 at 5.66 Å", "energy_meV_per_magnetic_atom": -8.5}, {"order": "parallel spins", "energy_meV_per_magnetic_atom": 0}]}, "ground_state": {"method": "r²SCAN+U", "program": "dft", "energy_above_hull_meV_per_atom": 82}, "notes_on_the_results": {"notes": ["By their coarse meshes of k-points, the list's energies can be several meV off.", "Spins are parallel out to 5.59 Å, and opposed in all of the Fe–Fe pairs at 5.65 Å and in all at 5.68 Å. The spins form alternating (010) layers, 4.6 Å apart.", "This is the lowest state found from nine collinear starts. The list's distances and energies, per Fe, are from rougher runs with fewer k-points, on the structure relaxed from parallel spins. With the two compared states relaxed and with the full k-points, this state lies 11.8 meV per Fe below parallel spins. The list leaves out further states, from −1.0 up.", "The electrons with a U may settle in several states, and this is the lowest that a search found in this cell."]}}